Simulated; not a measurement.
{"formula": "CaGa2O4", "space_group": "Pnma", "property": "Bader charges", "method": {"name": "r²SCAN, with Bader's analysis of the density", "program": "our DFT code", "known_error": "In our tests on over 100 crystals, our DFT code's and VASP's mean charges of an element differed by 0.01 e in the median, and by about 0.3 e at most, in perchlorates, where our DFT code's match a calculation with all the electrons."}, "notes": ["A Bader charge is not an oxidation state: in a salt it's usually smaller, and in an alloy it also counts how the atoms share the space.", "Our own script averages the atoms' charges, and gives any maximum of the density on a bond between two like atoms of a non-metal or metalloid to those atoms.", "The remaining notes are on the crystal's structure and ground state.", "A real form can lie above another if it is made at high pressure or temperature. DFT can also misrank two forms, as r²SCAN puts rutile above anatase, and hcp Co above bcc.", "The gap in r²SCAN is typically 20 to 30% too narrow, by our tests."], "structure": {"cell": {"a": 9.115, "b": 2.984, "c": 10.565}, "sites": [["Ca", "4c", 0.2426, 0.25, 0.1547], ["Ga", "4c", 0.0645, 0.25, 0.3885], ["Ga", "4c", 0.0821, 0.25, 0.8959], ["O", "4c", 0.0818, 0.25, 0.5721], ["O", "4c", 0.2958, 0.25, 0.8394], ["O", "4c", 0.3824, 0.25, 0.5222], ["O", "4c", 0.4732, 0.25, 0.2836]], "relaxed_in": "r²SCAN", "starting_structure": "a calculated one from the Materials Project"}, "values": {"mean_charges_e": {"Ca": 1.56, "Ga": 1.97, "O": -1.37}, "mean_basin_volumes_Å3": {"Ca": 10.6, "Ga": 7.1, "O": 11.7}}, "ground_state": {"method": "r²SCAN", "program": "our DFT code", "energy_above_hull_meV_per_atom": 8, "magnetic_order": "none"}, "notes_on_the_results": {"notes": ["The remaining notes are on the crystal's structure and ground state.", "The crystal lies 8 meV per atom above another structure of this formula, a measured one (COD 2002270) in space group Pna2_1."]}, "run_times": {"this_property": ["Our DFT code, r²SCAN single point with Bader charges (28 atoms, 132 k-points): 14 s on 16 vCPUs (AMD EPYC)."]}}